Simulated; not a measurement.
{"formula": "La2ZnNiO6", "space_group": "R-3", "property": "dielectric response", "method": {"name": "r²SCAN+U (U = 2.4 eV on Ni) perturbation theory, at 0 K", "program": "dft", "known_error": "In our tests against measurements, in r²SCAN without a U, electronic permittivities over 5, in transition metals' compounds, were typically 16% too high (12 crystals), and static ones from 20 to 40 were 16% off (20, mostly measured at room temperature)."}, "notes": ["In our tests on crystals that have gaps under 1.5 eV and no Pb or Bi, the electronic permittivity was up to 40% off.", "The indices and the reflectance, at normal incidence, hold well below the gap and above the vibrations, and the polarisability is by Clausius and Mossotti's relation. A single permittivity is a mean over directions, and the single index and the reflectance follow from the mean electronic permittivity. The principal indices are listed lowest first, and the birefringence is their spread.", "Tensors have x along a and y in the plane of a and b, and a Born tensor is that of the atom at its site's listed position, with a row for each direction of the field.", "The listed frequencies are harmonic, at Γ and transverse, with each degenerate set given once. Stability away from Γ wasn't calculated.", "The remaining notes are on the crystal's structure and ground state.", "In a compound of low-spin Fe, Co or Ni without moments, the gap in r²SCAN+U can be too wide as well as too narrow."], "values": {"static_permittivity": 26.1, "electronic_permittivity": 8.06, "ionic_permittivity": 18.1, "refractive_index": 2.84, "principal_refractive_indices": [2.82, 2.85, 2.85], "birefringence": 0.03, "reflectance_below_the_gap": 0.23, "electronic_polarisability_Å3_per_formula_unit": 19.3, "static_permittivity_tensor": [[24.2, 0, 0], [0, 24.2, 0], [0, 0, 30.1]], "electronic_permittivity_tensor": [[8.12, 0, 0], [0, 8.12, 0], [0, 0, 7.95]], "born_charges_e": [{"site": "La", "mean": 4.33, "tensor": [[4.47, 0.29, 0], [-0.29, 4.47, 0], [0, 0, 4.05]]}, {"site": "Zn", "mean": 3.04, "tensor": [[3.09, -0.18, 0], [0.18, 3.09, 0], [0, 0, 2.96]]}, {"site": "Ni", "mean": 2.41, "tensor": [[2.44, 0.5, 0], [-0.5, 2.44, 0], [0, 0, 2.34]]}, {"site": "O", "mean": -2.35, "tensor": [[-2.26, -0.57, 0.51], [-0.27, -2.57, 0.35], [0.4, 0.63, -2.23]]}], "infrared_active_frequencies_cm-1": [137, 163, 224, 234, 283, 387, 396, 436, 580, 597], "permittivity_that_each_adds": [5.31, 4.95, 1.48, 3.28, 0.8, 0.03, 0.06, 0.88, 0.52, 0.78], "other_optical_frequencies_cm-1": [67, 126, 164, 249, 363, 418, 520, 659], "highest_polar_longitudinal_frequency_cm-1": 656}, "structure": {"cell": {"a": 5.503, "c": 13.16}, "sites": [["La", "6c", 0, 0, 0.2508], ["Zn", "3a", 0, 0, 0], ["Ni", "3b", 0, 0, 0.5], ["O", "18f", 0.0155, 0.4517, 0.2478]], "relaxed_in": "r²SCAN+U (U = 2.4 eV on Ni)", "starting_structure": "a calculated one from the Materials Project"}, "ground_state": {"method": "r²SCAN+U", "program": "dft", "energy_above_hull_meV_per_atom": 2, "magnetic_order": "none"}, "notes_on_the_results": {"notes": ["Of the 18.1 that the ions add to the mean permittivity, 5.31 comes from the vibration at 137 cm⁻¹ (kinetic energy 43% La, 33% O and 14% Ni), 4.95 from that at 163 cm⁻¹ (42% La, 23% O, 22% Zn and 14% Ni) and 3.28 from that at 234 cm⁻¹ (56% Zn and 37% O). The polar vibrations' mean frequency, weighted by what each adds and taken over inverse squares, is 177 cm⁻¹.", "The lowest optical vibration's kinetic energy is 84% O and 16% La, and the highest one's 100% O.", "The structure's symmetry forbids piezoelectricity."]}, "run_times": {"this_property": ["r²SCAN+U DFPT Γ-point phonons, permittivity and Born charges with their ground state (10 atoms, 5×5×5 k-mesh, 6×6×6 k-mesh for the field's response in a reduced basis, 10×10×10 k-mesh for the sum of the electric susceptibility): 6.9 min on 4 vCPUs (AMD EPYC 9R45)."]}}